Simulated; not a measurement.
{"formula": "C15H9BrN2O3S", "space_group": "P-1", "property": "Bader charges", "method": {"name": "r²SCAN+rVV10, with Bader's analysis of the density", "program": "our DFT code", "known_error": "In our tests on over 100 crystals, our DFT code's and VASP's mean charges of an element differed by 0.01 e in the median, and by about 0.3 e at most, in perchlorates, where our DFT code's match a calculation with all the electrons."}, "notes": ["Sites are numbered by element in the order of the structure's list, and are given only where an element's atoms differ by 0.05 e or more.", "A Bader charge is not an oxidation state: in a salt it's usually smaller, and in an alloy it also counts how the atoms share the space.", "Our own script averages the atoms' charges, and gives any maximum of the density on a bond between two like atoms of a non-metal or metalloid to those atoms.", "The remaining notes are on the crystal's structure and ground state.", "In a crystal of molecules, the gap in r²SCAN+rVV10 was typically 35 to 45% narrower than by G₀W₀ in our tests."], "caution": "The crystal's structure or ground state is in some doubt; see the notes after the results.", "structure": {"cell": {"a": 5.522, "b": 7.122, "c": 17.891, "alpha": 100.07, "beta": 91.55, "gamma": 99.61}, "sites": [["C", "2i", 0.0919, 0.0654, 0.2005], ["C", "2i", -0.0221, 0.2287, 0.9304], ["C", "2i", 0.1196, 0.206, 0.2743], ["C", "2i", 0.0474, 0.7912, 0.5929], ["C", "2i", 0.0383, 0.3184, 0.6727], ["C", "2i", 0.1007, 0.7694, 0.4578], ["C", "2i", 0.1496, 0.7678, 0.3816], ["C", "2i", 0.1923, 0.773, 0.1283], ["C", "2i", 0.0918, 0.8442, 0.676], ["C", "2i", 0.1334, 0.3141, 0.5209], ["C", "2i", 0.0749, 0.9333, 0.8597], ["C", "2i", 0.2278, 0.9162, 0.1929], ["C", "2i", 0.1124, 0.0796, 0.9239], ["C", "2i", 0.2697, 0.4025, 0.6524], ["C", "2i", 0.3192, 0.4016, 0.5771], ["H", "2i", 0.117, 0.3544, 0.2657], ["H", "2i", 0.0077, 0.3208, 0.7324], ["H", "2i", 0.0057, 0.3427, 0.9799], ["H", "2i", 0.2938, 0.2076, 0.305], ["H", "2i", 0.3282, 0.8314, 0.3653], ["H", "2i", 0.3637, 0.9123, 0.2369], ["H", "2i", 0.2459, 0.0767, 0.9689], ["H", "2i", 0.4107, 0.468, 0.6968], ["H", "2i", 0.4973, 0.4686, 0.5619], ["O", "2i", 0.3185, 0.4986, 0.0646], ["O", "2i", 0.2946, 0.929, 0.702], ["O", "2i", 0.4617, 0.6099, 0.1807], ["N", "2i", 0.1571, 0.298, 0.4441], ["N", "2i", 0.334, 0.6167, 0.124], ["S", "2i", 0.2904, 0.8636, 0.5383], ["Br", "2i", 0.2537, 0.7277, 0.8572]], "relaxed_in": "r²SCAN+rVV10", "starting_structure": "a measured one from the Crystallography Open Database"}, "values": {"mean_charges_e": {"C": 0.13, "H": 0.1, "O": -0.72, "N": -0.45, "S": 0.3, "Br": -0.02}, "charges_of_unlike_sites_e": {"C1": 0.06, "C2": 0.02, "C3": -0.02, "C4": 0.51, "C5": -0.04, "C6": -0.24, "C7": 0.0, "C8": 0.22, "C9": 1.06, "C10": 0.48, "C11": -0.1, "C12": 0.01, "C13": 0.03, "C14": -0.03, "C15": -0.03, "H1": 0.08, "H2": 0.06, "H3": 0.14, "H4": 0.09, "H5": 0.08, "H6": 0.15, "H7": 0.09, "H8": 0.08, "H9": 0.11, "O1": -0.48, "O2": -1.18, "O3": -0.5, "N1": -1.26, "N2": 0.36}, "mean_basin_volumes_Å3": {"C": 9.9, "H": 6.0, "O": 17.6, "N": 11.3, "S": 22.3, "Br": 35.7}}, "ground_state": {"method": "r²SCAN+rVV10", "program": "our DFT code", "energy_above_hull_meV_per_atom": 381, "magnetic_order": "none"}, "notes_on_the_results": {"notes": ["The remaining notes are on the crystal's structure and ground state.", "The crystal's relaxation moved far from the starting structure.", "Its volume ends 6% smaller than in the measured structure from which it began. The calculation leaves out thermal and zero-point expansion."]}, "run_times": {"this_property": ["Our DFT code, r²SCAN+rVV10 single point with Bader charges (62 atoms, 60 k-points): 60 s on 16 vCPUs (Intel Xeon)."]}}